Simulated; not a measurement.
{"formula": "CaEuO(BO3)", "space_group": "Pnma", "property": "relaxed structure and formation energy", "method": {"name": "r²SCAN", "program": "dft", "known_error": "On oxides and halides in our tests, it missed measured formation enthalpies by 0.07 eV per atom and volumes by 1% on average. Its competing phases and elements may have used any of our builds. Put on one zero, their energies agreed within 0.13 meV per atom in nine of ten, but about one magnetic run in fifty ended in another state."}, "notes": ["A learned potential took the relaxation's first steps, and DFT finished it. No distortion of lower symmetry was looked for, except any that an order of spins or orbitals brings, so the crystal may be unstable against one.", "The hull is built from a list of measured and predicted phases of these elements, in the same method. Most of those were relaxed by a learned potential and then loosely by DFT, which in a few left the potential's cell as it was.", "A label such as O1 counts that element's sites, in the structure's order.", "Our list of phases has no other structure of this formula, so none was compared.", "r²SCAN puts Eu's filled 4f levels too high, which narrows the gap of a compound of divalent Eu or closes it, and its volume can be 5% too small. It also binds trivalent Eu too weakly, by about 0.6 eV for each Eu atom beyond its usual error, in our test against measurement.", "Beside the open 4f shell of trivalent Ce, Eu or Yb, the gap in r²SCAN usually opens at the 4f levels, and was 4 to 8 times too narrow in our tests on five oxides.", "r²SCAN can choose the wrong magnetic order, or give one to a crystal that really has none."], "caution": "Some of these results are doubtful; see the notes after them.", "structure": {"cell": {"a": 10.501, "b": 3.65, "c": 9.78}, "sites": [["Ca", "4c", 0.0809, 0.25, 0.1807], ["Eu", "4c", 0.1215, 0.25, 0.5818], ["B", "4c", 0.193, 0.25, 0.8692], ["O", "4c", 0.0008, 0.25, 0.3908], ["O", "4c", 0.0636, 0.25, 0.842], ["O", "4c", 0.2357, 0.25, 0.003], ["O", "4c", 0.2776, 0.25, 0.7598]], "relaxed_in": "r²SCAN", "before_relaxation": {"source": "a guess, made by putting other elements into another crystal's structure, and relaxing or resizing it with learned potentials", "space_group": "Pnma", "cell": {"a": 10.482, "b": 3.645, "c": 9.835}, "sites": [["Ca", "4c", 0.0804, 0.25, 0.181], ["Eu", "4c", 0.1228, 0.25, 0.5802], ["B", "4c", 0.1931, 0.25, 0.867], ["O", "4c", 0.0006, 0.25, 0.3921], ["O", "4c", 0.0636, 0.25, 0.8396], ["O", "4c", 0.2356, 0.25, 0.0005], ["O", "4c", 0.2781, 0.25, 0.758]]}}, "values": {"formation_energy_eV_per_atom": -3.117, "energy_above_hull_meV_per_atom": 0, "cohesive_energy_eV_per_atom": 6.23, "band_gap_eV": 0.52, "gap_is_direct": true, "least_direct_gap_eV": 0.52, "density_g_per_cm3": 4.73, "volume_Å3_per_atom": 13.39, "magnetic_order": "ferromagnetic", "kind_of_order_is_decided_in_this_method": false, "net_moment_μB_per_formula_unit": 6.0, "dimensions_of_bonding": 3, "is_polar": false, "nearest_neighbours_Å": {"B–O": 1.38, "Ca–O": 2.22, "Eu–O": 2.25}, "neighbours": {"Ca": "6 O (1 at 2.22, 3 at 2.38 and 2 at 2.48 Å) [CaO₆ octahedron, uneven bonds, angles 80 to 112°; 1 more O at 3.32 Å]", "Eu": "7 O at 2.25 to 2.62 Å", "B": "3 O (2 at 1.38 and 1 at 1.39 Å)", "O1": "1 Ca at 2.22 Å and 3 Eu (2 at 2.25 and 1 at 2.26 Å)", "O2 and O4": "1 B at 1.38 to 1.39 Å, 2 Ca at 2.38 to 2.48 Å and 1 Eu at 2.39 to 2.62 Å", "O3": "1 B at 1.38 Å, 1 Ca at 2.38 Å and 2 Eu at 2.48 Å"}, "shortest_distances_of_other_pairs_Å": {"Eu–B": 2.91, "Eu–Eu": 3.52, "Ca–Eu": 3.64, "Ca–Ca": 3.65}, "lowest_mixture_of_other_formulas": [{"formula": "Ca4EuO(BO3)3", "space_group": "Cm", "share_of_atoms": 0.643, "formation_energy_eV_per_atom": -3.135, "structure_is_by_analogy": true}, {"formula": "Eu2O3", "space_group": "Ia-3", "share_of_atoms": 0.179, "formation_energy_eV_per_atom": -3.137}, {"formula": "EuBO3", "space_group": "Cmcm", "share_of_atoms": 0.179, "formation_energy_eV_per_atom": -3.023, "structure_is_by_analogy": true}], "energy_above_that_mixture_meV_per_atom": -2}, "notes_on_the_results": {"notes": ["Through its 6 O, Ca shares edges with 2 Ca and 4 Eu, and corners with 1 Eu and 5 B. Through its 7 O, Eu shares edges with 4 Ca, 4 Eu and 1 B, and corners with 1 Ca and 2 B. Through its 3 O, B shares an edge with 1 Eu, and corners with 5 Ca and 2 Eu.", "The formation energy is relative to fcc Ca, distorted bcc Eu (antiferromagnetic in r²SCAN), α-rhombohedral B and O₂ molecules.", "The relaxed crystal is itself among the listed phases, one built by analogy with a form of CaYBO₄.", "Its Eu has a moment of about 6 μB, which marks it as trivalent, or nearly so. The real trivalent ion has no moment in its ground state, since its orbital moment, which is left out here, cancels its spin. r²SCAN also puts its one empty majority-spin 4f level at or just above the Fermi level, which closes any real gap or makes it far too narrow.", "The magnetic order is undecided, since the lowest states are too close to rank with confidence.", "The gap depends on the order: in r²SCAN and on the same k-points, another state, with opposed spins and no net moment, has a gap that is 0.05 eV wider.", "The band gap is direct, at Γ. Both edges of the gap belong to the majority spin."]}, "run_times": {"relaxation_and_ground_state": ["The learned potential PET-OMat, first guess at the structure, which DFT may not use (28 atoms): 14 s on 4 vCPUs (AMD EPYC).", "r²SCAN single point (28 atoms, 32 k-points, spin-polarised): 2.2 min on 4 vCPUs (Intel Xeon).", "r²SCAN single point, 16 runs (spin-polarised): from 12 s (28 atoms, 48 k-points, light settings) to 2.2 min (112 atoms, 16 k-points, light settings) on 16 vCPUs (Intel Xeon), summing to 10 min.", "r²SCAN relaxation (28 atoms, 48 k-points, spin-polarised, 6 steps): 40 s on 16 vCPUs (Intel Xeon).", "r²SCAN single point with band energies, 2 runs (28 atoms, 96 k-points, spin-polarised): 34 s (bands at 4 k-points) and 58 s (bands at 92 k-points) on 16 vCPUs (Intel Xeon).", "Together these used 3.5 vCPU-hours."]}}